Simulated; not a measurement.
{"material": "GaSb/Zn₀.₀₆₂₅Cd₀.₉₃₇₅Se on GaSb(110)", "family": "junctions between semiconductors of different families", "design": {"substrate": "GaSb", "face": "110", "first": "GaSb", "second": "Zn0.0625Cd0.9375Se"}, "junction": "GaSb/Zn₀.₀₆₂₅Cd₀.₉₃₇₅Se on GaSb(110)", "substrate": "GaSb", "face": "110", "method": "VASP. Each layer is strained to the substrate's lattice and relaxed in r²SCAN+rVV10. Its band edges are HSE06's, plus the shift that spin–orbit coupling gives the valence edge in r²SCAN. A superlattice of the two, relaxed in r²SCAN, lines them up. An alloy's conduction edge is the centre of its lowest unfolded valley. Its valence edge comes from the centre of its cell's three top levels, split again by the standard three-band formula, with its parents' calculated splitting under this strain and the cell's own strength of spin–orbit coupling.", "check_against_measurements": {"summary": "Against 14 measured junctions between families, the barrier for holes missed by 0.38 eV on average and by up to 0.75. Ten have germanium or its tin alloy as one side, six of them from one laboratory, and all ten steps came out too large in size. Only two join a III–V to a II–VI, and both came out about 0.2 eV too small. The other two, with silicon and copper chloride, came out 0.6 eV too small, and silicon-rich layers were left out of these rules after that was seen. Ten were measured on (001), where the offset depends on the interface's make-up, and all were calculated on (110). Barriers for electrons missed by 0.34 on average, their changes were no better than predicting none, and the gaps weren't scored.", "properties": {"barrier for holes": {"bar": "missed, with values 0.38 eV off on average against a bar of 0.34, though its error in a change is 0.17 where predicting no change has 0.49", "least_change_taken_as_resolved": "0.65 eV"}}, "failed": {"barrier for electrons": "an error in a change of 0.34 eV, against a bar of 0.17 and 0.33 for predicting no change"}}, "limits": "The atoms are at rest and the interfaces abrupt. Each layer is taken as coherent and uniform, whether or not it could be grown so. This method's gaps are mostly too small, by up to about 0.3 eV in cubic III–V compounds, 0.5 in cubic II–VI ones and 0.9 in ZnO, so it can close a narrow gap that is really open. Real interfaces between families mix and dope each other, which is left out. Against the centre of the top levels in cells of 256 atoms, in r²SCAN without spin–orbit coupling, an alloy's valence edge was mostly within 0.04 eV, but up to 0.12 too low in alloys of very unlike anions, whose highest, partly localised level lay up to 0.18 above it. The small cell also mixes the valleys, so the conduction edge can lie 0.3 eV above the cell's lowest level, and is then uncertain by about 0.1.", "definition": "A barrier is the step in energy that a carrier meets in passing from the first layer into the second, as the mean of the superlattice's two interfaces. For electrons it is the second layer's conduction edge less the first's, and for holes the first layer's valence edge less the second's.", "barriers_eV": {"HSE06": {"electrons": -0.675, "holes": 1.361}, "HSE06 with spin–orbit coupling": {"electrons": -0.675, "holes": 1.476}}, "alignment_as_calculated": "of type III (a broken gap), with electrons in the second layer and holes in the first, whose edges overlap by 0.08 eV (within the method's error of touching)", "first_layer": {"material": "GaSb", "cell": "four atoms", "unstrained_a_by_Vegards_law_A": 6.109, "mean_strain_in_plane_percent": 0.0, "strain_along_growth_axis_percent": 0.0, "mean_tensile_stress_in_plane_GPa": -0.1, "mean_bond_lengths_A": {"Ga–Sb": 2.645}, "band_gap_eV": {"HSE06": 0.815, "HSE06 with spin–orbit coupling": 0.593}, "HSE06_valleys_above_conduction_edge_eV": {"Γ": [-0.0], "L": [0.19, 0.19, 0.19, 0.19], "Δ": [0.55, 0.55, 0.55], "X": [0.6, 0.6, 0.6]}, "r2SCAN_splitting_of_top_two_valence_bands_eV": 0.0, "structure_before_relaxing": {"cell_A": [[4.32, 0.0, 0.0], [0.0, 6.109, 0.0], [0.0, 0.0, 4.32]], "symbols": ["Ga", "Sb", "Ga", "Sb"], "positions_A": [[0.0, 0.0, 1.08], [0.0, 1.527, 3.24], [2.16, 3.054, 3.24], [2.16, 4.582, 1.08]]}, "structure_after_relaxing": {"cell_A": [[4.32, 0.0, 0.0], [0.0, 6.109, 0.0], [0.0, 0.0, 4.32]], "symbols": ["Ga", "Sb", "Ga", "Sb"], "positions_A": [[0.0, 0.0, 1.08], [0.0, 1.527, 3.24], [2.16, 3.054, 3.24], [2.16, 4.582, 1.08]]}}, "second_layer": {"material": "Zn0.0625Cd0.9375Se", "cell": "one special quasirandom structure of 32 atoms", "unstrained_a_by_Vegards_law_A": 6.086, "mean_strain_in_plane_percent": 0.38, "strain_along_growth_axis_percent": -0.4, "mean_tensile_stress_in_plane_GPa": 0.3, "mean_bond_lengths_A": {"Cd–Se": 2.65, "Zn–Se": 2.482}, "band_gap_eV": {"HSE06": 1.502, "HSE06 with spin–orbit coupling": 1.394}, "HSE06_valleys_above_conduction_edge_eV": {"Γ": [0.0], "L": [1.8, 1.8, 1.85, 1.85], "X": [2.44, 2.44, 2.43], "Δ": [2.55, 2.55, 2.53]}, "splitting_of_top_two_valence_bands_from_its_parents_under_this_strain_eV": 0.023, "small_cells_own_highest_level_above_the_valence_edge_eV": 0.001, "structure_before_relaxing": {"cell_A": [[8.639, 0.0, 0.0], [0.0, 12.218, 0.0], [0.0, 0.0, 8.587]], "symbols": ["Zn", "Se", "Cd", "Se", "Cd", "Se", "Cd", "Se", "Cd", "Se", "Cd", "Se", "Cd", "Se", "Cd", "Se", "Cd", "Se", "Cd", "Se", "Cd", "Se", "Cd", "Se", "Cd", "Se", "Cd", "Se", "Cd", "Se", "Cd", "Se"], "positions_A": [[0.0, 0.0, 1.073], [0.0, 1.527, 3.22], [2.16, 3.054, 3.22], [2.16, 4.582, 1.073], [0.0, 0.0, 5.367], [0.0, 1.527, 7.514], [2.16, 3.054, 7.514], [2.16, 4.582, 5.367], [0.0, 6.109, 1.073], [0.0, 7.636, 3.22], [2.16, 9.164, 3.22], [2.16, 10.691, 1.073], [0.0, 6.109, 5.367], [0.0, 7.636, 7.514], [2.16, 9.164, 7.514], [2.16, 10.691, 5.367], [4.32, 0.0, 1.073], [4.32, 1.527, 3.22], [6.48, 3.054, 3.22], [6.48, 4.582, 1.073], [4.32, 0.0, 5.367], [4.32, 1.527, 7.514], [6.48, 3.054, 7.514], [6.48, 4.582, 5.367], [4.32, 6.109, 1.073], [4.32, 7.636, 3.22], [6.48, 9.164, 3.22], [6.48, 10.691, 1.073], [4.32, 6.109, 5.367], [4.32, 7.636, 7.514], [6.48, 9.164, 7.514], [6.48, 10.691, 5.367]]}, "structure_after_relaxing": {"cell_A": [[8.639, 0.0, 0.0], [0.0, 12.218, 0.0], [0.0, 0.0, 8.572]], "symbols": ["Zn", "Se", "Cd", "Se", "Cd", "Se", "Cd", "Se", "Cd", "Se", "Cd", "Se", "Cd", "Se", "Cd", "Se", "Cd", "Se", "Cd", "Se", "Cd", "Se", "Cd", "Se", "Cd", "Se", "Cd", "Se", "Cd", "Se", "Cd", "Se"], "positions_A": [[0.0, -0.002, 1.066], [0.0, 1.423, 3.097], [2.13, 3.011, 3.197], [2.16, 4.584, 1.073], [-0.0, 0.007, 5.355], [0.0, 1.425, 7.612], [2.131, 3.013, 7.519], [2.153, 4.551, 5.358], [-0.0, 6.104, 1.072], [-0.0, 7.644, 3.216], [2.141, 9.197, 3.184], [2.043, 10.804, 1.071], [-0.0, 6.094, 5.358], [-0.0, 7.643, 7.501], [2.142, 9.196, 7.531], [2.158, 10.699, 5.358], [4.32, -0.018, 1.072], [4.32, 1.528, 3.213], [6.51, 3.011, 3.197], [6.479, 4.584, 1.073], [4.32, -0.005, 5.359], [4.32, 1.529, 7.504], [6.509, 3.013, 7.519], [6.486, 4.551, 5.358], [4.32, 6.114, 1.072], [4.32, 7.677, 3.208], [6.498, 9.197, 3.184], [6.596, 10.804, 1.071], [4.32, 6.105, 5.358], [4.32, 7.676, 7.508], [6.498, 9.196, 7.531], [6.481, 10.699, 5.358]]}}, "superlattice_before_relaxing": {"cell_A": [[8.639, 0.0, 0.0], [0.0, 12.218, 0.0], [0.0, 0.0, 34.423]], "symbols": ["Ga", "Sb", "Ga", "Sb", "Ga", "Sb", "Ga", "Sb", "Ga", "Sb", "Ga", "Sb", "Ga", "Sb", "Ga", "Sb", "Ga", "Sb", "Ga", "Sb", "Ga", "Sb", "Ga", "Sb", "Ga", "Sb", "Ga", "Sb", "Ga", "Sb", "Ga", "Sb", "Ga", "Sb", "Ga", "Sb", "Ga", "Sb", "Ga", "Sb", "Ga", "Sb", "Ga", "Sb", "Ga", "Sb", "Ga", "Sb", "Ga", "Sb", "Ga", "Sb", "Ga", "Sb", "Ga", "Sb", "Ga", "Sb", "Ga", "Sb", "Ga", "Sb", "Ga", "Sb", "Zn", "Se", "Cd", "Se", "Cd", "Se", "Cd", "Se", "Cd", "Se", "Cd", "Se", "Cd", "Se", "Cd", "Se", "Cd", "Se", "Cd", "Se", "Cd", "Se", "Cd", "Se", "Cd", "Se", "Cd", "Se", "Cd", "Se", "Cd", "Se", "Zn", "Se", "Cd", "Se", "Cd", "Se", "Cd", "Se", "Cd", "Se", "Cd", "Se", "Cd", "Se", "Cd", "Se", "Cd", "Se", "Cd", "Se", "Cd", "Se", "Cd", "Se", "Cd", "Se", "Cd", "Se", "Cd", "Se", "Cd", "Se"], "positions_A": [[0.0, -0.0, 1.08], [0.0, 1.527, 3.24], [2.16, 3.054, 3.24], [2.16, 4.582, 1.08], [0.0, -0.0, 5.4], [0.0, 1.527, 7.56], [2.16, 3.054, 7.56], [2.16, 4.582, 5.4], [0.0, -0.0, 9.719], [0.0, 1.527, 11.879], [2.16, 3.054, 11.879], [2.16, 4.582, 9.719], [0.0, -0.0, 14.039], [0.0, 1.527, 16.199], [2.16, 3.054, 16.199], [2.16, 4.582, 14.039], [0.0, 6.109, 1.08], [0.0, 7.636, 3.24], [2.16, 9.164, 3.24], [2.16, 10.691, 1.08], [0.0, 6.109, 5.4], [0.0, 7.636, 7.56], [2.16, 9.164, 7.56], [2.16, 10.691, 5.4], [0.0, 6.109, 9.719], [0.0, 7.636, 11.879], [2.16, 9.164, 11.879], [2.16, 10.691, 9.719], [0.0, 6.109, 14.039], [0.0, 7.636, 16.199], [2.16, 9.164, 16.199], [2.16, 10.691, 14.039], [4.32, -0.0, 1.08], [4.32, 1.527, 3.24], [6.48, 3.054, 3.24], [6.48, 4.582, 1.08], [4.32, -0.0, 5.4], [4.32, 1.527, 7.56], [6.48, 3.054, 7.56], [6.48, 4.582, 5.4], [4.32, -0.0, 9.719], [4.32, 1.527, 11.879], [6.48, 3.054, 11.879], [6.48, 4.582, 9.719], [4.32, -0.0, 14.039], [4.32, 1.527, 16.199], [6.48, 3.054, 16.199], [6.48, 4.582, 14.039], [4.32, 6.109, 1.08], [4.32, 7.636, 3.24], [6.48, 9.164, 3.24], [6.48, 10.691, 1.08], [4.32, 6.109, 5.4], [4.32, 7.636, 7.56], [6.48, 9.164, 7.56], [6.48, 10.691, 5.4], [4.32, 6.109, 9.719], [4.32, 7.636, 11.879], [6.48, 9.164, 11.879], [6.48, 10.691, 9.719], [4.32, 6.109, 14.039], [4.32, 7.636, 16.199], [6.48, 9.164, 16.199], [6.48, 10.691, 14.039], [0.0, 12.216, 18.345], [0.0, 1.423, 20.376], [2.13, 3.011, 20.476], [2.16, 4.584, 18.351], [8.639, 0.007, 22.634], [0.0, 1.425, 24.891], [2.131, 3.013, 24.798], [2.153, 4.551, 22.637], [8.639, 6.104, 18.351], [8.639, 7.644, 20.495], [2.141, 9.197, 20.463], [2.043, 10.804, 18.35], [8.639, 6.094, 22.637], [8.639, 7.643, 24.78], [2.142, 9.196, 24.81], [2.158, 10.699, 22.637], [4.32, 12.2, 18.351], [4.32, 1.528, 20.492], [6.51, 3.011, 20.476], [6.479, 4.584, 18.351], [4.32, 12.213, 22.637], [4.32, 1.529, 24.783], [6.509, 3.013, 24.798], [6.486, 4.551, 22.637], [4.32, 6.114, 18.351], [4.32, 7.677, 20.487], [6.498, 9.197, 20.463], [6.596, 10.804, 18.35], [4.32, 6.105, 22.637], [4.32, 7.676, 24.787], [6.498, 9.196, 24.81], [6.481, 10.699, 22.637], [0.0, 12.216, 26.917], [0.0, 1.423, 28.948], [2.13, 3.011, 29.048], [2.16, 4.584, 26.924], [8.639, 0.007, 31.206], [0.0, 1.425, 33.463], [2.131, 3.013, 33.371], [2.153, 4.551, 31.209], [8.639, 6.104, 26.924], [8.639, 7.644, 29.067], [2.141, 9.197, 29.036], [2.043, 10.804, 26.922], [8.639, 6.094, 31.21], [8.639, 7.643, 33.352], [2.142, 9.196, 33.383], [2.158, 10.699, 31.209], [4.32, 12.2, 26.923], [4.32, 1.528, 29.065], [6.51, 3.011, 29.048], [6.479, 4.584, 26.924], [4.32, 12.213, 31.21], [4.32, 1.529, 33.355], [6.509, 3.013, 33.371], [6.486, 4.551, 31.209], [4.32, 6.114, 26.924], [4.32, 7.677, 29.06], [6.498, 9.197, 29.036], [6.596, 10.804, 26.922], [4.32, 6.105, 31.209], [4.32, 7.676, 33.359], [6.498, 9.196, 33.383], [6.481, 10.699, 31.209]]}, "superlattice_after_relaxing": {"cell_A": [[8.639, 0.0, 0.0], [0.0, 12.218, 0.0], [0.0, 0.0, 34.423]], "symbols": ["Ga", "Sb", "Ga", "Sb", "Ga", "Sb", "Ga", "Sb", "Ga", "Sb", "Ga", "Sb", "Ga", "Sb", "Ga", "Sb", "Ga", "Sb", "Ga", "Sb", "Ga", "Sb", "Ga", "Sb", "Ga", "Sb", "Ga", "Sb", "Ga", "Sb", "Ga", "Sb", "Ga", "Sb", "Ga", "Sb", "Ga", "Sb", "Ga", "Sb", "Ga", "Sb", "Ga", "Sb", "Ga", "Sb", "Ga", "Sb", "Ga", "Sb", "Ga", "Sb", "Ga", "Sb", "Ga", "Sb", "Ga", "Sb", "Ga", "Sb", "Ga", "Sb", "Ga", "Sb", "Zn", "Se", "Cd", "Se", "Cd", "Se", "Cd", "Se", "Cd", "Se", "Cd", "Se", "Cd", "Se", "Cd", "Se", "Cd", "Se", "Cd", "Se", "Cd", "Se", "Cd", "Se", "Cd", "Se", "Cd", "Se", "Cd", "Se", "Cd", "Se", "Zn", "Se", "Cd", "Se", "Cd", "Se", "Cd", "Se", "Cd", "Se", "Cd", "Se", "Cd", "Se", "Cd", "Se", "Cd", "Se", "Cd", "Se", "Cd", "Se", "Cd", "Se", "Cd", "Se", "Cd", "Se", "Cd", "Se", "Cd", "Se"], "positions_A": [[-0.0, 0.121, 1.099], [0.0, 1.73, 3.217], [2.158, 3.261, 3.285], [2.159, 4.734, 1.112], [-0.0, 0.199, 5.387], [-0.0, 1.721, 7.561], [2.158, 3.25, 7.597], [2.159, 4.78, 5.441], [0.0, 0.201, 9.733], [0.0, 1.743, 11.888], [2.164, 3.265, 11.923], [2.159, 4.782, 9.751], [0.0, 0.216, 14.042], [0.0, 1.595, 16.283], [2.135, 3.145, 16.187], [2.155, 4.786, 14.097], [-0.0, 6.231, 1.129], [-0.0, 7.847, 3.228], [2.159, 9.376, 3.284], [2.162, 10.841, 1.105], [-0.0, 6.307, 5.386], [-0.0, 7.838, 7.547], [2.159, 9.365, 7.594], [2.16, 10.892, 5.439], [-0.0, 6.306, 9.699], [0.0, 7.835, 11.852], [2.165, 9.353, 11.913], [2.161, 10.89, 9.754], [0.0, 6.32, 14.005], [0.0, 7.801, 16.171], [2.137, 9.33, 16.18], [2.158, 10.908, 14.057], [4.32, 0.125, 1.127], [4.32, 1.736, 3.23], [6.481, 3.261, 3.285], [6.48, 4.734, 1.112], [4.32, 0.199, 5.387], [4.32, 1.728, 7.548], [6.482, 3.25, 7.597], [6.481, 4.78, 5.441], [4.32, 0.199, 9.702], [4.32, 1.735, 11.852], [6.475, 3.265, 11.923], [6.48, 4.782, 9.751], [4.32, 0.212, 13.999], [4.32, 1.681, 16.169], [6.504, 3.145, 16.187], [6.485, 4.786, 14.097], [4.32, 6.231, 1.12], [4.32, 7.847, 3.224], [6.481, 9.376, 3.284], [6.478, 10.841, 1.105], [4.32, 6.308, 5.387], [4.32, 7.839, 7.553], [6.481, 9.365, 7.594], [6.48, 10.892, 5.439], [4.32, 6.306, 9.707], [4.32, 7.819, 11.876], [6.475, 9.353, 11.913], [6.479, 10.89, 9.754], [4.32, 6.328, 14.06], [4.32, 7.848, 16.217], [6.503, 9.33, 16.18], [6.481, 10.908, 14.057], [0.0, 12.118, 18.298], [0.0, 1.22, 20.4], [2.136, 2.798, 20.431], [2.162, 4.425, 18.309], [8.639, -0.202, 22.652], [-0.0, 1.231, 24.887], [2.133, 2.816, 24.76], [2.154, 4.347, 22.592], [8.64, 6.011, 18.27], [8.64, 7.436, 20.509], [2.142, 8.982, 20.409], [2.046, 10.643, 18.294], [8.639, 5.89, 22.654], [8.639, 7.437, 24.793], [2.141, 8.993, 24.769], [2.157, 10.49, 22.59], [4.32, 12.114, 18.27], [4.32, 1.315, 20.511], [6.504, 2.798, 20.43], [6.478, 4.425, 18.309], [4.32, 12.003, 22.66], [4.32, 1.325, 24.797], [6.506, 2.816, 24.76], [6.486, 4.346, 22.592], [4.32, 6.021, 18.289], [4.32, 7.472, 20.516], [6.498, 8.982, 20.409], [6.594, 10.643, 18.294], [4.32, 5.898, 22.658], [4.32, 7.474, 24.796], [6.498, 8.993, 24.769], [6.482, 10.49, 22.589], [-0.0, 12.01, 26.903], [-0.0, 1.209, 28.932], [2.133, 2.792, 29.0], [2.162, 4.382, 26.892], [8.639, -0.215, 31.19], [-0.0, 1.365, 33.367], [2.156, 2.964, 33.417], [2.156, 4.35, 31.146], [8.639, 5.905, 26.95], [8.639, 7.442, 29.099], [2.138, 8.999, 28.998], [2.044, 10.599, 26.886], [8.639, 5.877, 31.244], [8.639, 7.464, 33.402], [2.163, 9.051, 33.425], [2.158, 10.481, 31.187], [4.32, 11.999, 26.945], [4.32, 1.306, 29.105], [6.506, 2.792, 29.0], [6.478, 4.382, 26.892], [4.32, 11.993, 31.268], [4.32, 1.375, 33.411], [6.483, 2.964, 33.417], [6.483, 4.35, 31.146], [4.32, 5.916, 26.938], [4.32, 7.485, 29.07], [6.501, 8.999, 28.998], [6.595, 10.599, 26.886], [4.32, 5.882, 31.199], [4.32, 7.453, 33.382], [6.476, 9.051, 33.425], [6.481, 10.481, 31.187]]}, "run_times": ["r²SCAN+rVV10 relaxation of a strained layer in VASP, 2 runs (4 to 32 atoms): 118 to 1,728 s each on 16 vCPUs (AMD EPYC, Intel Xeon).", "r²SCAN and HSE06 levels of a strained layer in VASP, 2 runs (4 to 32 atoms): 167 to 1,865 s each on 16 vCPUs (AMD EPYC, Intel Xeon).", "r²SCAN levels of a strained layer, without and with spin–orbit coupling, in VASP, 2 runs (4 to 32 atoms): 142 to 538 s each on 16 vCPUs (AMD EPYC).", "r²SCAN relaxation of the superlattice in VASP (128 atoms): 4,460 s on 60 vCPUs (AMD EPYC)."]}